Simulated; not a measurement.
{"formula": "Pd2InF8", "space_group": "C2/m", "property": "orbital make-up of the electronic states", "method": {"name": "r²SCAN+rVV10, with Löwdin's projections of the states", "program": "our DFT code", "known_error": "In our tests on 61 crystals, our DFT code and VASP agreed within 0.05 eV on a centre and 1 point on a share nine times in ten, but another choice of orbitals often changes a share by 10 to 60% of itself, and typically moves a centre by 0.1 eV, or by 0.3 for an early metal's d and 0.7 for a metal's p."}, "notes": ["Our DFT code projects the states on free atoms' orbitals, made orthogonal by Löwdin's method, and our own script averages over energy, so counts and shares are approximate.", "A shell's centre is the mean energy of the middle 80% of its filled states, over all its element's atoms, and its marks are the means around their 10% and 90% points. Its count includes its share of the bonds, so a formally empty shell has one too.", "What a shell has below the lowest energy that is counted, as in the 2s bands of N, O and F, is left out, so its count can be short.", "Energies are from the Fermi level, and states are counted down to −12 eV, or −17 for In 5s. A shell may have gaps between its marks, so its centre is a mean and needn't be a level. Weight in a distant band can pull a mark far out, and the centre too.", "Densities of states are of both spins, and are converged to about 5%, except beside narrow peaks and in dips. Those at the Fermi level are averaged over about 0.1 eV, so beside a steep edge they take in its tail.", "The rest of the states lies in shells that aren't named, such as most elements' outer s, or in no orbital, as between the atoms. Most metals' empty p shells aren't projected on, so their neighbours' counts and shares take in part of that weight.", "These states are calculated without spin–orbit coupling, which would split In 5p.", "The remaining notes are on the crystal's structure and ground state.", "Without a U, r²SCAN+rVV10 can turn an insulating oxide or halide with moments into a metal.", "r²SCAN+rVV10 can give a metal moments that are too large, or that the real one lacks, and can choose the wrong order."], "structure": {"cell": {"a": 8.987, "b": 6.811, "c": 4.84, "beta": 99.92}, "sites": [["Pd", "4i", 0.3722, 0, 0.7388], ["In", "2a", 0, 0, 0], ["F", "4i", 0.1511, 0, 0.726], ["F", "4i", 0.4103, 0, 0.2507], ["F", "8j", 0.129, 0.2101, 0.2479]], "relaxed_in": "r²SCAN+rVV10", "starting_structure": "a calculated one from the Alexandria database"}, "values": {"filled_shells": {"Pd 4d": {"electrons_per_atom": 8.1, "centre_eV": -2.68, "lower_mark_eV": -6.4, "upper_mark_eV": -1.0}, "In 5s": {"electrons_per_atom": 0.4, "centre_eV": -7.59, "lower_mark_eV": -8.1, "upper_mark_eV": -4.1}, "In 5p": {"electrons_per_atom": 0.5, "centre_eV": -5.88, "lower_mark_eV": -7.2, "upper_mark_eV": -3.1}, "F 2p": {"electrons_per_atom": 5.5, "centre_eV": -4.78, "lower_mark_eV": -6.7, "upper_mark_eV": -2.8}}, "states_at_the_fermi_level_per_eV_per_atom": 0.11, "mean_states_per_eV_per_atom_in_ranges_from_the_fermi_level": {"−1.5 to 0 eV": 0.47, "−0.3 to 0 eV": 0.11, "0 to 0.3 eV": 0.12, "0 to 1.5 eV": 0.3}, "shares_at_the_fermi_level_percent": {"Pd 4d": 72, "F 2p": 23, "the rest": 5}, "states_at_the_fermi_level_per_eV_per_atom_of_its_element": {"Pd 4d": 0.42, "In 5s": 0.003, "In 5p": 0.001, "F 2p": 0.033}}, "ground_state": {"method": "r²SCAN+rVV10", "program": "our DFT code", "energy_above_hull_meV_per_atom": 85, "magnetic_order": "antiferromagnetic"}, "notes_on_the_results": {"notes": ["Within 1.5 eV of the Fermi level the density of states, per eV and atom and averaged over about 0.1 eV, is highest (2.33) at −1.45 eV. It stays above half of that from −1.73 to −1.32 eV, which reaches beyond those 1.5 eV. Within 1.5 eV of the Fermi level it is lowest (0.11) at the Fermi level."]}, "run_times": {"this_property": ["Our DFT code, r²SCAN+rVV10 single point with density of states (22 atoms, 160 k-points, 1,120-point k-mesh for the density of states, spin-polarised): 2.4 min on 16 vCPUs (AMD EPYC)."]}}